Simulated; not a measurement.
{"fragment": "SiH3", "formula": "SiH3", "face": "Cu(111)", "about": "Part of a network of reactions for the thermal atomic layer deposition of Cu on itself. The slab was cut from the crystal at rev-vdW-DF2's lattice (a = 3.608 Å), and is 6.2 Å thick, with its lowest 50% of atoms held. In rev-vdW-DF2's tests of this slab with Cl, CO and an adatom, a finer k-mesh than the energies' moved an energy of adsorption by up to 0.02 eV (1.4%), a wider cell (where the site was the same) by 0.03 eV (2.2%), and more held layers by 0.04 eV (3.0%), where the percentages are of those energies' mean size.", "method": "Plane-wave PAW DFT. rev-vdW-DF2 made the structures and vibrations, from starts that learned potentials proposed, and r²SCAN+rVV10, optB88-vdW and RPBE are single points on those structures. optB88-vdW is close kin to rev-vdW-DF2, so their agreement shows little, and RPBE has no dispersion, so it binds large fragments too weakly. A star marks what is adsorbed. Each fragment is alone in its cell on a clean face, where a film that grows is crowded and rough. Energies are electronic, with no zero-point energy unless they say so. The slab is Cu64, with its lowest 32 atoms held, in a cell of 0.90 nm² by 22.5 Å, with a dipole correction. Its k-mesh is 2×2 shifted for structures and 4×4 shifted for energies, which are extrapolated from a Gaussian smearing of 0.2 eV. Each energy had a search for lower electronic states. rev-vdW-DF2's also tested for a magnet, and the other methods have spin only where it found one. Free molecules and solids were relaxed in rev-vdW-DF2 too, in cells and meshes of their own, and each method has one cutoff for them and the slab. Atoms count as bonded within 1.22 times the sum of their covalent radii plus 0.1 Å, and hollows of different stacking aren't told apart. Wavenumbers are with the slab held still, so by the reduced mass the stretch of a bond to one of its atoms is too low, by up to about half where that atom is much the lighter.", "search": "The learned potential PET-MAD relaxed 32 starts, which were made by docking it at random sites. It then tried 16 changes to the lowest. Another learned potential relaxed 96 more starts. DFT relaxed 4 of the proposed structures.", "known_errors": ["Against 9 binding energies of H, O and small molecules on Ru, Rh and Ir, derived from measurements, the mean absolute error was 0.33 eV (29% of the mean size) in rev-vdW-DF2, 0.49 (43%) in r²SCAN+rVV10, 0.33 (29%) in optB88-vdW and 0.29 (25%) in RPBE. In rev-vdW-DF2, all of them were too strong. RPBE's error is mostly that of NH₃ and two alkanes, which it binds too weakly or not at all. In rev-vdW-DF2, 7 differences between them of over 0.2 eV (0.61 on average) were 25% off, and 100% had the right sign. So rev-vdW-DF2 missed our pass mark (0.2 eV and 25%, with differences under 50% off and 85% right in sign). Trends between faces are barely tested. No measured case had a halogen, a precursor or a large ligand, or was on Mo or a compound.", "A random 75 early fragments were searched again, about three times as hard and from another seed. In rev-vdW-DF2 that found a state over 0.1 eV lower (3% of a mean formation energy) in 6 of them, by at most 0.8 eV. The larger ones among them had had about 50 to 65 starts on PET-MAD, where later ones have 112."], "formation_energy_eV": {"reaction": "SiH4(g) → SiH3* + 0.5 H2(g)", "rev-vdW-DF2": -0.54, "r²SCAN+rVV10": -0.8, "optB88-vdW": -0.46, "RPBE": -0.03, "range": "0.77 eV, 168% of their mean size (0.34 eV without RPBE)", "signs": "too near zero to tell"}, "in_rev-vdW-DF2": {"bonded": "Si to 3 Cu; H to 1 Cu", "bonds_to_the_slab_Å": {"Si1–Cu(s)": [2.42, 2.43, 2.5], "H4–Cu(s)": [1.8]}, "own_bonds_Å": {"Si1–H2": 1.5, "Si1–H3": 1.5, "Si1–H4": 1.58}, "bader_charge_e": -0.01, "bader_charges_e": {"Si1": 1.8, "H2": -0.61, "H3": -0.62, "H4": -0.58}, "work_function_eV": {"clean": 5.02, "with_it": 4.87}, "d_band_centre_of_the_bonded_atoms_when_clean_eV": -2.44, "largest_move_of_a_slab_atom_Å": 0.12, "wavenumbers_cm-1": "56 137 236 270 303 417 775 879 973 1668 2102 2109", "poses_and_their_eV_above_it_on_the_structures_mesh": [["Si to 3 Cu; H to 1 Cu", 0.0], ["Si to 3 Cu; H to 1 Cu (×2)", 0.03]], "structure_Å": "Si1 0.00 0.00 1.99; H2 1.17 0.21 2.90; H3 -1.22 0.38 2.78; H4 -0.11 -1.57 1.91; Cu(s) -0.09 -1.53 0.11; Cu(s) -1.35 0.76 0.02; Cu(s) 1.17 0.76 0.02"}, "run_times": ["a search for a fragment's poses with the learned potential PET-MAD (68 atoms): 91 s on 16 vCPUs (Intel Xeon).", "relaxations with a learned potential, and not DFT (68 atoms): 9 s on one shared H100.", "rev-vdW-DF2 relaxation of a slab, 5 runs (64 to 68 atoms): 33 to 99 s each on 16 vCPUs (AMD EPYC, Intel Xeon).", "rev-vdW-DF2 single point on a slab, with a search for lower electronic states, 3 runs (64 to 68 atoms): 61 to 352 s each on 16 vCPUs (AMD EPYC, Intel Xeon).", "r²SCAN+rVV10 single point on a slab, with a search for lower electronic states, 2 runs (64 to 68 atoms): 156 to 199 s each on 16 vCPUs (AMD EPYC).", "optB88-vdW single point on a slab, with a search for lower electronic states, 2 runs (64 to 68 atoms): 51 to 142 s each on 16 vCPUs (AMD EPYC, Intel Xeon).", "RPBE single point on a slab, with a search for lower electronic states, 2 runs (64 to 68 atoms): 42 to 142 s each on 16 vCPUs (AMD EPYC, Intel Xeon).", "rev-vdW-DF2 force constants of an adsorbate by finite differences in the DFT code (68 atoms): 331 s on 16 vCPUs (AMD EPYC)."]}